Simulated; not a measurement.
{"formula": "C12H8AgN3O3S", "space_group": "P-1", "property": "effective masses", "method": {"name": "r²SCAN+rVV10 without spin–orbit coupling or phonons, as the bare bands' conductivity masses, averaged over each edge's carriers at 300 K", "program": "The DFT code and BoltzTraP2 26.3.1"}, "notes": ["A carrier's mass is the harmonic mean over directions.", "The distance to the next band is the least at one k-point, among the states within 0.1 eV of the edge.", "A density-of-states mass gives the effective density of states at 300 K, and can lie under the conductivity mass where a band isn't parabolic.", "Values are capped at 50 mₑ. A heavier mass is only rough, and the interpolation's noise can make it far too light.", "Coordinates of k are in the reciprocal axes of the conventional cell.", "The remaining notes are on the crystal's structure and ground state.", "r²SCAN+rVV10 puts Cu's and Ag's filled d levels too high, so such a compound's gap is typically 0.6 to 1.1 eV too narrow, and can close."], "caution": "Some of these results are doubtful; see the notes after them.", "values": {"electron_mass_mₑ": 8.4, "electron_masses_by_direction_mₑ": {"at 6° from a": 3.9, "at 22° from [111]": 11, "at 10° from [01−1]": "over 50"}, "electron_density_of_states_mass_mₑ": 8.3, "effective_density_of_conduction_states_at_300_K_per_cm3": 6e+20, "conduction_bottom_at": "zone-boundary point k = (0, 0.5, 0)", "distance_to_the_next_conduction_band_eV": 0.19, "hole_mass_mₑ": 5.5, "hole_masses_by_direction_mₑ": {"at 8° from a": 2.9, "at 10° from [111]": 6.0, "at 12° from [01−1]": 33}, "hole_density_of_states_mass_mₑ": 4.9, "effective_density_of_valence_states_at_300_K_per_cm3": 2.7e+20, "valence_top_at": "zone-boundary point k = (0.5, −0.5, 0)", "distance_to_the_next_valence_band_eV": 0.14}, "structure": {"cell": {"a": 8.37, "b": 8.78, "c": 9.362, "alpha": 102.97, "beta": 113.65, "gamma": 101.59}, "sites": [["Ag", "2i", 0.17, 0.3468, 0.3688], ["C", "2i", 0.0653, 0.8172, 0.0141], ["C", "2i", 0.1073, 0.8194, 0.1764], ["C", "2i", 0.1759, 0.3935, 0.0445], ["C", "2i", 0.181, 0.9348, 0.9884], ["C", "2i", 0.2605, 0.9387, 0.3144], ["C", "2i", 0.3198, 0.2205, 0.6667], ["C", "2i", 0.3325, 0.0538, 0.126], ["C", "2i", 0.3517, 0.5275, 0.1399], ["C", "2i", 0.3711, 0.0567, 0.2872], ["C", "2i", 0.3982, 0.6524, 0.0792], ["C", "2i", 0.4366, 0.2199, 0.8214], ["C", "2i", 0.4809, 0.5333, 0.2941], ["O", "2i", 0.1079, 0.8182, 0.5679], ["O", "2i", 0.1432, 0.6201, 0.6691], ["O", "2i", 0.2487, 0.6566, 0.4969], ["N", "2i", 0.0945, 0.3054, 0.1077], ["N", "2i", 0.1671, 0.6985, 0.5785], ["N", "2i", 0.3592, 0.3435, 0.6112], ["H", "2i", 0.1484, 0.9306, 0.8625], ["H", "2i", 0.1899, 0.1219, 0.5858], ["H", "2i", 0.2893, 0.9379, 0.4375], ["H", "2i", 0.3048, 0.6509, 0.9578], ["H", "2i", 0.4237, 0.1487, 0.111], ["H", "2i", 0.3975, 0.1179, 0.8605], ["H", "2i", 0.4569, 0.4337, 0.3417], ["H", "2i", 0.4905, 0.1524, 0.3918], ["S", "2i", 0.0588, 0.3379, 0.83]], "relaxed_in": "r²SCAN+rVV10", "starting_structure": "a measured one from the Crystallography Open Database"}, "ground_state": {"method": "r²SCAN+rVV10", "program": "dft", "energy_above_hull_meV_per_atom": 382, "magnetic_order": "none"}, "notes_on_the_results": {"notes": ["Electrons, whose edge lies at the zone-boundary point k = (0, 0.5, 0): 3.92 mₑ at 6° from a, 11.1 at 22° from [111] and 93 at 10° from [01−1], with a harmonic mean of 8.42. Their density-of-states mass, with all bands and valleys, is 8.31 mₑ. At the edge's own wavevector, the next band lies 0.42 eV higher. Among the states within 0.1 eV of the edge, that vertical distance falls to about 0.19 eV.", "The remaining notes are on the crystal's structure and ground state.", "Its volume ends 5% smaller than in the measured structure from which it began. The calculation leaves out thermal and zero-point expansion."], "on_the_method": {"known_error": "We have no test on bands as narrow as its electrons' and holes', whose masses depend strongly on the functional, and whose real carriers often hop as small polarons."}}, "run_times": {"this_property": ["r²SCAN+rVV10 single point with band energies, 5 runs (56 atoms, 18 k-points): from 20 s (bands at 40 k-points) to 64 s (bands at 320 k-points) on 16 vCPUs (AMD EPYC), summing to 3.6 min.", "BoltzTraP2, band interpolation and Boltzmann transport (56 atoms, 5 bands, 346 irreducible k-points): 4 s on 4 vCPUs (AMD EPYC).", "Together these used 58 vCPU-minutes."]}}